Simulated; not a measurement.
{"film": "amorphous In–Ga–Zn oxide (In:Ga:Zn = 4:2:3)", "defect": "an oxygen vacancy", "method": "Plane-wave PAW DFT in VASP 6.6.1, with the potentials In_d, Ga_d_GW, Zn, O and H, at 450 eV, in a periodic amorphous cell of about 72 metal atoms, made self-consistent at the one k-point (¼, ¼, ¼). Each run begins with a rough one in PBEsol, which in a charged cell gives a BRMIX warning, as it starts from neutral atoms. Every run is a single point at a structure that r²SCAN relaxed in our DFT code, in a cell that a learned potential had quenched. A defect's structure is a minimum from a search about one site. It needn't be the lowest there, nor its charge the stable one. The cell has one defect for about 100 O, and a uniform background cancels any charge. Its O are matched to the perfect film's by the least movement, which also names any vacant site, and a distance from the defect is from the nearest of that site and its H. r²SCAN and LAK are meta-GGAs, and HSE06 is a screened hybrid. A quadrupole coupling, as NMR sees it, is C_Q = eQV_zz/h, where V_zz is the largest principal value in size of the electric field gradient at the nucleus, with the atoms at rest and no spin. η is that tensor's asymmetry, from 0 to 1, and near 1 the sign of C_Q means little. Q is 2.85783 for ²H, −25.58 for ¹⁷O, 772 for ¹¹⁵In, 107 for ⁷¹Ga and 122 for ⁶⁷Zn, in mb (Pyykkö, Mol. Phys. 116, 1328, 2018), the last good to 8%. The cores are frozen, so their polarisation is left out. The atoms described are any H, any hydroxyl's O, the nearest metal to any H on metal and, where electrons are trapped, the nearby metal or pair of metals whose spheres gain most s electrons in r²SCAN. Beside an H, those must also match the metals that hold the electrons in our DFT code. If that leaves no O or no metal, the most changed one is added, which is that within 4 Å whose 1s level the defect moves most, up or down. In, Ga and Zn count as bonded to O within 2.65, 2.35 and 2.5 Å, and to H within 2.45, 2.2 and 2.25, and H to O within 1.3. Sites with no such form, which can be most of them, give no value. Two sites that lead to one form count once, and a quantity is over those that have it in all its methods.", "film's_making": "The film is modelled by 6 cubic, periodic and stoichiometric cells of 168 atoms, with no surface and no hydrogen of their own. A learned potential cooled each from a melt, at 10 K/ps from 1,900 to 700 K, at no pressure. 2 more of this film's cells were dropped for beginning to crystallise. r²SCAN relaxed the cells to zero pressure, though a cube keeps a shear stress of about 1 GPa, and aged them: it put a vacancy (neutral, and +2) or a proton at each O, or a hydride beside each metal atom, relaxed, undid that and relaxed again, and kept any form that was over 0.04 eV lower with no O–O or metal–metal bond. A wider search can still find lower ones. A sputtered or ALD film isn't made so, and its structure may differ.", "known_errors": "Against PySCF's r²SCAN with all electrons in 11 small molecules, the gradients at In, Ga and Zn were on average 10 to 12% too small with the usual potentials, and 2 to 4% with semicore ones, which free the next s and p shells. With either they were about 4% too small at O, and 3% too large at H. In four cells of amorphous InGaZnO₄, semicore potentials raised In's by 10%, Ga's by 9% and Zn's by 4%. No value here is corrected for that. In five defects' cells with the usual potentials, a cutoff of 600 eV or four k-points moved an element's in r²SCAN by under 1% on average. No larger cell was tried, and no second code has repeated a film.", "lab_check": "Against seven measured couplings of Zn, Ga and O in crystalline oxides and hydroxides, r²SCAN's median miss was 20%, which misses our bar of 15%, LAK's 20% and HSE06's 18%. r²SCAN's were 20 to 26% too small at three Ga, 43% at the one Zn, and up to 17% too large at three O. With semicore potentials, which we tried afterwards, its median miss was 18%. We found none at In or H, or in a film.", "summary_of": "Quadrupole couplings", "density_g/cm³": 6.04, "cells": 6, "the size of ¹¹⁵In's C_Q at a metal with a share of the trapped electrons at charge 0, in MHz": {"values": 24, "how_many_of_those_are_of_a_form_that": {"is shallow in r²SCAN, and may ionise in a larger cell": 6, "leaves a lasting rearrangement of the film": 1}, "mean": {"r²SCAN": 230, "LAK": 237, "HSE06": 245}, "standard_deviation": {"r²SCAN": 90, "LAK": 93, "HSE06": 96}, "mean_by_the_atom's_neighbours,_or_for_a_hydroxyl's_H_by_its_O's": {"3 O (4 values)": {"r²SCAN": 310, "LAK": 319, "HSE06": 330}, "4 O (13 values)": {"r²SCAN": 238, "LAK": 246, "HSE06": 254}, "5 O (7 values)": {"r²SCAN": 171, "LAK": 173, "HSE06": 180}}}, "the size of ¹¹⁵In's C_Q at the most changed metal within 4 Å at charge +2, in MHz": {"values": 11, "how_many_of_those_are_of_a_form_that": {"leaves a lasting rearrangement of the film": 3, "lies over another that a wider search found at its site": 1}, "mean": {"r²SCAN": 243, "LAK": 240, "HSE06": 260}, "standard_deviation": {"r²SCAN": 57, "LAK": 57, "HSE06": 60}, "least": {"r²SCAN": 166, "LAK": 164, "HSE06": 181}, "most": {"r²SCAN": 360, "LAK": 358, "HSE06": 385}, "mean_by_the_atom's_neighbours,_or_for_a_hydroxyl's_H_by_its_O's": {"4 O (4 values)": {"r²SCAN": 224, "LAK": 220, "HSE06": 240}, "5 O (7 values)": {"r²SCAN": 255, "LAK": 251, "HSE06": 271}}}, "the size of ¹⁷O's C_Q at the most changed O within 4 Å at charge +2, in MHz": {"values": 24, "how_many_of_those_are_of_a_form_that": {"relaxes to another structure in HSE06": 3, "leaves a lasting rearrangement of the film": 4, "lies over another that a wider search found at its site": 2}, "mean": {"r²SCAN": 3.42, "LAK": 3.2, "HSE06": 3.59}, "standard_deviation": {"r²SCAN": 1.4, "LAK": 1.29, "HSE06": 1.46}, "least": {"r²SCAN": 1.35, "LAK": 1.27, "HSE06": 1.43}, "most": {"r²SCAN": 5.88, "LAK": 5.49, "HSE06": 6.1}, "mean_by_the_atom's_neighbours,_or_for_a_hydroxyl's_H_by_its_O's": {"In2GaZn (5 values)": {"r²SCAN": 2.19, "LAK": 2.07, "HSE06": 2.32}, "In3 (3 values)": {"r²SCAN": 5.24, "LAK": 4.84, "HSE06": 5.53}, "In3Zn (3 values)": {"r²SCAN": 3.28, "LAK": 3.07, "HSE06": 3.47}}}, "the size of ¹⁷O's C_Q at the most changed O within 4 Å at charge 0, in MHz": {"values": 23, "how_many_of_those_are_of_a_form_that": {"is shallow in r²SCAN, and may ionise in a larger cell": 5, "leaves a lasting rearrangement of the film": 1}, "mean": {"r²SCAN": 3.27, "LAK": 3.07, "HSE06": 3.43}, "standard_deviation": {"r²SCAN": 1.07, "LAK": 0.99, "HSE06": 1.13}, "least": {"r²SCAN": 1.69, "LAK": 1.54, "HSE06": 1.83}, "mean_by_the_atom's_neighbours,_or_for_a_hydroxyl's_H_by_its_O's": {"In2GaZn (3 values)": {"r²SCAN": 2.14, "LAK": 2.03, "HSE06": 2.19}, "In3Zn (4 values)": {"r²SCAN": 2.45, "LAK": 2.32, "HSE06": 2.64}, "InGaZn (4 values)": {"r²SCAN": 4.19, "LAK": 3.92, "HSE06": 4.37}}}, "the size of ⁶⁷Zn's C_Q at the most changed metal within 4 Å at charge +2, in MHz": {"values": 11, "how_many_of_those_are_of_a_form_that": {"relaxes to another structure in HSE06": 2, "leaves a lasting rearrangement of the film": 1}, "mean": {"r²SCAN": 35.7, "LAK": 36.4, "HSE06": 36.1}, "standard_deviation": {"r²SCAN": 15.2, "LAK": 15.4, "HSE06": 15.3}, "least": {"r²SCAN": 12.2, "LAK": 12.3, "HSE06": 12.6}, "most": {"r²SCAN": 59.6, "LAK": 60.5, "HSE06": 60.0}, "mean_by_the_atom's_neighbours,_or_for_a_hydroxyl's_H_by_its_O's": {"3 O (3 values)": {"r²SCAN": 54.2, "LAK": 55.1, "HSE06": 54.8}, "4 O (8 values)": {"r²SCAN": 28.8, "LAK": 29.4, "HSE06": 29.1}}}, "the size of ⁷¹Ga's C_Q at a metal with a share of the trapped electrons at charge 0, in MHz": {"values": 11, "how_many_of_those_are_of_a_form_that": {"is shallow in r²SCAN, and may ionise in a larger cell": 2}, "mean": {"r²SCAN": 17.6, "LAK": 18.3, "HSE06": 18.4}, "standard_deviation": {"r²SCAN": 6.0, "LAK": 6.4, "HSE06": 6.2}, "least": {"r²SCAN": 10.0, "LAK": 9.4, "HSE06": 10.3}, "most": {"r²SCAN": 25.4, "LAK": 26.9}}}